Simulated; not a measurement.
{"formula": "C12H12HgI2N2", "space_group": "P-1", "property": "band gap", "method": {"name": "HSE06, without phonons or spin–orbit coupling, but for the values that name the coupling", "program": "dft", "known_error": ""}, "notes": ["HSE06's band edges were sought on its k-mesh, at points where the ground state's bands lie at or near their edges, and where its own levels pointed to a narrower gap. So a place that symmetry doesn't fix is usually taken from those bands, and is only rough.", "The change that spin–orbit coupling makes to the gap is from HSE06 made self-consistent with it.", "Coordinates of k are in the reciprocal axes of the conventional cell."], "caution": "The crystal's structure or ground state is in some doubt; see the notes after the results.", "values": {"band_gap_eV": 3.2, "gap_type": "indirect", "valence_top_at": "Γ", "conduction_bottom_at": "zone-boundary point k = (0.5, 0.5, 0)", "least_direct_gap_eV": 3.31, "least_direct_gap_at": "near k = (0.23, 0.44, −0.14)", "band_gap_with_spin_orbit_eV": 3.01, "least_direct_gap_with_spin_orbit_eV": 3.12}, "structure": {"cell": {"a": 7.862, "b": 10.273, "c": 9.886, "alpha": 69.35, "beta": 86.47, "gamma": 72.94}, "sites": [["N", "2i", 0.164, 0.3009, 0.4148], ["N", "2i", 0.2858, 0.5322, 0.2834], ["H", "2i", -0.0049, 0.1986, 0.9033], ["H", "2i", 0.0742, 0.014, 0.6682], ["H", "2i", 0.1028, 0.1254, 0.4006], ["H", "2i", 0.0982, 0.0195, 0.9048], ["H", "2i", 0.2028, 0.3727, 0.7159], ["H", "2i", 0.2264, 0.1254, 0.9314], ["H", "2i", 0.2531, 0.5632, 0.6117], ["H", "2i", 0.2385, 0.8584, 0.535], ["H", "2i", 0.3718, 0.6651, 0.1001], ["H", "2i", 0.4246, 0.8269, 0.2182], ["H", "2i", 0.4311, 0.8823, 0.4386], ["H", "2i", 0.445, 0.7366, 0.606], ["Hg", "2i", 0.2145, 0.3909, 0.1566], ["C", "2i", 0.1059, 0.1164, 0.6224], ["C", "2i", 0.1223, 0.177, 0.4749], ["C", "2i", 0.1121, 0.1287, 0.8715], ["C", "2i", 0.132, 0.1879, 0.7124], ["C", "2i", 0.1783, 0.3165, 0.648], ["C", "2i", 0.1952, 0.37, 0.4987], ["C", "2i", 0.2537, 0.5016, 0.4247], ["C", "2i", 0.2799, 0.5878, 0.498], ["C", "2i", 0.3467, 0.6454, 0.2138], ["C", "2i", 0.341, 0.7079, 0.4261], ["C", "2i", 0.376, 0.7357, 0.2804], ["C", "2i", 0.3672, 0.8015, 0.5045], ["I", "2i", 0.1611, 0.6231, 0.8811], ["I", "2i", 0.4557, 0.1401, 0.148]], "relaxed_in": "r²SCAN+rVV10", "starting_structure": "a measured one from the Crystallography Open Database"}, "ground_state": {"method": "r²SCAN+rVV10", "program": "dft", "energy_above_hull_meV_per_atom": 178, "band_gap_eV": 2.48, "band_gap_with_spin_orbit_eV": 2.31, "magnetic_order": "none"}, "notes_on_the_results": {"notes": ["The remaining notes are on the crystal's structure and ground state.", "The crystal's relaxation moved far from the starting structure.", "Its volume ends 7% smaller and its cell's a ends 7% shorter than in the measured structure from which it began. The calculation leaves out thermal and zero-point expansion."]}, "run_times": {"this_property": ["HSE06 single point with band energies, 2 runs (58 atoms): 43 s (8 k-points, bands at 2 k-points) and 67 s (12 k-points, bands at 7 k-points) on 32 vCPUs (Intel Xeon).", "HSE06+SOC single point with band energies (58 atoms, 8 k-points, bands at 2 k-points): 5.6 min on 32 vCPUs (Intel Xeon).", "Together these used 3.9 vCPU-hours."]}}